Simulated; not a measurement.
{"formula": "CsNaTe", "space_group": "P4/nmm", "property": "spin–orbit splittings at the band edges", "method": {"name": "r²SCAN with spin–orbit coupling", "program": "dft", "known_error": "In our tests on 11 semiconductors with no atom heavier than tellurium, r²SCAN's split-off energies were typically 5% under the measured ones (in Carrier and Wei, arXiv:cond-mat/0403409), while its gaps are usually too narrow, and its spin splittings have had only one test against measurement (Sakano et al., arXiv:1205.3005)."}, "notes": ["The bands, and so the gap, were made self-consistent with spin–orbit coupling, with no atom moved.", "The crystal has an inversion, which with time reversal keeps every level twofold, so no band's spins are split.", "The remaining notes are on the crystal's structure and ground state.", "The gap in r²SCAN+rVV10 is typically 20 to 30% too narrow, by our tests.", "With spin–orbit coupling a gap in r²SCAN+rVV10 is usually too narrow, so it needn't be nearer the real one than the gap without."], "caution": "The crystal's structure or ground state is in some doubt; see the notes after the results.", "values": {"r²SCAN_gap_without_the_coupling_eV": 2.68, "r²SCAN_gap_with_the_coupling_eV": 2.44, "valence_top_at": "Z", "conduction_bottom_at": "Γ", "valence_spin_splitting_meV": 0, "valence_spin_splitting_coefficient_α_eV_Å": 0, "conduction_spin_splitting_meV": 0, "conduction_spin_splitting_coefficient_α_eV_Å": 0}, "structure": {"origin_choice": 2, "cell": {"a": 5.278, "c": 8.508}, "sites": [["Cs", "2c", 0.25, 0.25, 0.3449], ["Na", "2a", 0.75, 0.25, 0], ["Te", "2c", 0.25, 0.25, 0.7998]], "relaxed_in": "r²SCAN+rVV10", "starting_structure": "a calculated one from the Materials Project"}, "ground_state": {"method": "r²SCAN+rVV10", "program": "dft", "energy_above_hull_meV_per_atom": 0, "magnetic_order": "none"}, "notes_on_the_results": {"notes": ["Without the coupling, neither edge is a threefold level that lies clear of the other bands, so no split-off energy is given.", "The remaining notes are on the crystal's structure and ground state.", "Learned potentials relaxed some other structures of this formula and put them higher, and DFT didn't calculate them, so one may still be lower."]}, "run_times": {"this_property": ["r²SCAN single point, 2 runs (6 atoms): 7 s (36 k-points) and 8 s (150 k-points) on 4 vCPUs (AMD EPYC).", "r²SCAN single point with band energies, 2 runs (6 atoms, 36 k-points): 8 s (bands at 12 k-points) and 12 s (bands at 46 k-points) on 4 vCPUs (AMD EPYC).", "r²SCAN+SOC single point with band energies (6 atoms, 36 k-points, with a search for the band edges over many further k-points): 7 s on 16 vCPUs (AMD EPYC).", "Together these used 4.2 vCPU-minutes."]}}